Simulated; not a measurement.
{"formula": "CaH2", "space_group": "P6_3/mmc", "property": "refractive index and optical absorption", "method": {"name": "r²SCAN by independent particles, moved to HSE06's gap, without excitons, local fields, phonons or spin–orbit coupling", "program": "dft", "known_error": "In our tests on 54 crystals with direct gaps over 1.2 eV, it missed the refractive index measured below the gap by 3% on average, while Abbe numbers were about a quarter too high, and absorption near the edge was often only half the measured."}, "notes": ["The onsets share the error of HSE06's gap. In our tests on 150 semiconductors to which it gave 1 to 4 eV, HSE06 missed the measured gap by 0.3 eV on average, and was up to about 1 eV too narrow in ionic ones.", "Coordinates of k are in the reciprocal axes of the conventional cell.", "The remaining notes are on the crystal's structure and ground state.", "A real form can lie above another if it is made at high pressure or temperature. DFT can also misrank two forms, as r²SCAN puts rutile above anatase, and hcp Co above bcc.", "The gap in r²SCAN is typically 20 to 30% too narrow, by our tests."], "caution": "Some of these results are doubtful; see the notes after them.", "structure": {"cell": {"a": 3.798, "c": 5.334}, "sites": [["Ca", "2c", "1/3", "2/3", 0.25], ["H", "2a", 0, 0, 0], ["H", "2d", "1/3", "2/3", 0.75]], "relaxed_in": "r²SCAN", "starting_structure": "a calculated one from the Materials Project"}, "values": {"refractive_index_at_long_wavelengths": 2.1, "electronic_permittivity": 4.43, "refractive_index_at_589_nm": 2.21, "refractive_index_at_589_nm_by_polarisation": {"across c": 2.26, "along c": 2.11}, "birefringence_at_long_wavelengths": 0.108, "birefringence_at_589_nm": 0.146, "abbe_number": null, "onset_of_direct_absorption_at_1_per_μm_eV": 3.44, "onset_above_band_gap_eV": 1.94, "onset_of_direct_absorption_at_10_per_μm_eV": 3.53, "direct_absorption_at_589_nm_per_μm": 0, "efficiency_of_an_ideal_solar_cell_0.5_μm_thick_by_direct_absorption_percent": 0.5}, "ground_state": {"method": "r²SCAN", "program": "dft", "energy_above_hull_meV_per_atom": 61, "magnetic_order": "none"}, "notes_on_the_results": {"notes": ["Every transition is moved up by 0.62 eV, which makes the least direct gap 3.44 eV, as in HSE06. The band gap in HSE06 is 1.50 eV, and without phonons nothing is absorbed between the two.", "The transition across r²SCAN's least direct gap, at a point near k = (0, 0, 0.17), is allowed: its Kane energy 2|p|²/m is 10.34 eV, as a mean over polarisations (16 across c and 0.00 along c). That is summed over the 2 transitions within about 0.03 eV of the lowest.", "Some polarisation reaches 1 per μm at 3.44 eV, and at 4.13 eV all of them do, a spread of 0.70 eV. By axis, it is first reached at 3.44 eV across c and 4.13 eV along c.", "Up to 10 eV, the mean ε₂, smoothed by 0.1 eV, has peaks of 9.5 at 6.0 eV and 2.7 at 9.6 eV.", "The mean index rises by 0.0886 from 656 to 486 nm, for an Abbe number of 13.6, which doesn't count, since with phonons the crystal would absorb some of that light across its indirect gap.", "Sunlight (AM1.5G) offers 28.9 mA/cm² above the band gap of 1.50 eV, of which a film 500 nm thick on a mirror, with no reflection at its front, absorbs 0.5 by direct transitions. With only the radiative loss of a perfect absorber with that gap, a film's efficiency would be 0.5%. With so indirect a gap a real film also absorbs with a phonon's help, as silicon does, and could be far more efficient.", "The remaining notes are on the crystal's structure and ground state.", "The crystal's relaxation began in space group Cmcm with 6 atoms in the primitive cell, and ended within 0.03 Å of the higher symmetry of space group P6_3/mmc.", "The crystal lies 61 meV per atom above another structure of this formula, a measured one (COD 4103660) in space group Pnma."]}, "run_times": {"this_property": ["HSE06 single point with band energies (6 atoms, 245 k-points, bands at 2 k-points): 9 s on 16 vCPUs (AMD EPYC).", "r²SCAN single point with independent-particle optics (6 atoms, 240 k-points, 120-point k-mesh for the optics, 39 bands, k·p interpolation between the k-points): 19 s on 4 vCPUs (AMD EPYC).", "r²SCAN single point with independent-particle optics (6 atoms, 240 k-points, 1 k-point for the optics, 20 empty bands): 5 s on 4 vCPUs (AMD EPYC).", "Together these used 4.0 vCPU-minutes."]}}